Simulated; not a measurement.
{"material": "Ca2Pd2Ga", "space_group": "C2/c (15)", "method": "Plane-wave PAW DFT in our DFT code, on a perfect, fully ordered crystal, which may really be disordered, or stable only at another pressure or temperature. The main method, r²SCAN, relaxed it at 0 K within its space group, and searched its primitive cell for a lower electronic or magnetic state. Its Fermi surface is in r²SCAN, PBEsol, LAK (the meta-GGA of Lebeda, Aschebrock and Kümmel), HSE06 and r²SCAN with spin–orbit coupling, all from that structure and any moments, with no further search. Spin–orbit coupling is left out unless it's named. The interpolated bands were cut into sheets at a row of energies, for a thermal mean at 295 K, and Chambers's formula was summed over the electrons' semiclassical orbits on them, without magnetic breakdown. Except in any section on phonons, the scattering isn't calculated. Every state is assumed to have either the same mean free path λ or the same relaxation time, whose size then cancels from the weak-field Hall coefficient. In r²SCAN, PBEsol, LAK, HSE06 and r²SCAN with spin–orbit coupling the sheets are the program's coarser ones, since the run with the usual ones failed. The Hall tensors for assumed scattering in r²SCAN, PBEsol, LAK, HSE06 and r²SCAN with spin–orbit coupling, at 295 K, and any bands' parts of them, come instead from further runs, in which our own code summed the weak-field limit of Chambers's formula over the sheets' triangles, with no orbits. Those sheets were cut at the usual accuracy, though in PBEsol, LAK, HSE06 and r²SCAN with spin–orbit coupling without the program's optional refinement.", "definitions": "The Hall tensor R is that of E = (R B) × J, and is negative for electrons. Its mean is a third of its trace. The Hall density is 1/|eR|, from that mean, and counts the carriers only for a single round pocket. ρλ is the resistivity times an equal path, and its mean is that of the mean conductivity. The Hall mobility is the size of the mean R over the mean resistivity, so in an anisotropic metal it mixes directions. It's left out where the anisotropy is extreme, or puts it above the mobility for every choice of axes. The ballistic conductance is per area of the named plane. x lies along a, y in the plane of a and b, and z at right angles to both.", "tests": "Our tests, as shares of a Hall tensor's largest component (or of 0.5e-10 m³/C, if that is more), for assumed scattering: in the main method, finer meshes and sheets moved about 4,000 metals' tensors at 0 K by a median 0.3%, about one in 100 by over 10%, and the worst by 56%. Our own sum over the triangles stands in for the orbits where the usual sheets failed, where ρλ differs over tenfold between directions, or where the tensors at 0 and 295 K lie very far apart. In PBEsol, VASP with BoltzTraP2 repeated 131 cells of up to 8 atoms within a median 2.5% for equal paths and 5% for equal times, though a tenth were over about 20% off, and the worst 73%. The finer settings moved the mean transverse magnetoresistance at 100 T nm by a median 0.3% of itself and up to 20%, where it's over 0.001%. HSE06's k-mesh is twice as coarse as the others', and neither it nor the phonons' meshes were tested.", "lab_check": "Our Hall coefficients missed their lab check, which was fixed beforehand for equal paths. In 15 nonmagnetic compounds at room temperature, two of them silicides and none an aluminide, the main method's differed from the measured ones by a median 59%, with one sign wrong, and 5 of 14 elements' signs were wrong too. For equal times the compounds' differed by 57%, with no sign wrong. With the phonons' own scattering they differed by 39%, with no sign wrong, in the 14 that gave a value. Most of the measurements are of films or were read off figures, and three doubtful ones were left out. Other studies of three of our worst misses, which we looked for only afterwards, differ from those used by up to tenfold and lie nearer to ours, so these figures may overstate our errors up to twofold.", "doubts": ["Some of these results are doubtful; see the notes after them."], "with_the_phonons'_scattering": "Its phonons weren't calculated, so its stability is unchecked too.", "Hall_coefficient_at_295_K_for_assumed_scattering_1e-10_m3_C": {"r²SCAN": {"equal_mean_free_paths": {"xx": -4.71, "xz": 0.27, "yy": 9.02, "zx": 6.48, "zz": 13.0, "mean": 5.77}, "equal_relaxation_times": {"xx": -6.33, "xz": 0.578, "yy": -1.32, "zx": 3.7, "zz": -1.0, "mean": -2.88}}, "PBEsol": {"equal_mean_free_paths": {"xx": -8.78, "xz": -1.47, "yy": 6.27, "zx": 0.929, "zz": 7.5, "mean": 1.67}, "equal_relaxation_times": {"xx": -8.57, "xz": -0.668, "yy": -2.28, "zx": -0.895, "zz": -5.98, "mean": -5.61}}, "LAK": {"equal_mean_free_paths": {"xx": -5.29, "xz": 0.286, "yy": 7.97, "zx": 8.05, "zz": 13.3, "mean": 5.34}, "equal_relaxation_times": {"xx": -5.95, "xz": 0.229, "yy": -1.19, "zx": 4.9, "zz": 3.1, "mean": -1.35}}, "HSE06": {"equal_mean_free_paths": {"xx": -4.35, "xz": 0.075, "yy": 7.08, "zx": 6.79, "zz": 13.5, "mean": 5.42}, "equal_relaxation_times": {"xx": -5.52, "xz": 0.377, "yy": -1.6, "zx": 4.04, "zz": 0.769, "mean": -2.12}}, "r²SCAN with spin–orbit coupling": {"equal_mean_free_paths": {"xx": -4.75, "xz": 0.237, "yy": 8.76, "zx": 6.68, "zz": 13.7, "mean": 5.91}, "equal_relaxation_times": {"xx": -6.71, "xz": 0.393, "yy": -2.31, "zx": 3.36, "zz": -1.0, "mean": -3.34}}}, "its_mean_for_equal_paths": {"sign": "All 5 methods with a value have it positive, though they share that assumption.", "range_across_methods_1e-10_m3_C": 4.24, "as_percent_of_their_mean_size": 88.0, "equal_times_give_the_opposite_sign_in": ["r²SCAN", "PBEsol", "LAK", "HSE06", "r²SCAN with spin–orbit coupling"]}, "by_band_in_r²SCAN_for_equal_paths": {"about": "The bands near the Fermi level, upwards in energy, but for those with next to no part. Two that a screw axis sticks together on a face of the zone count as one.", "bands": [{"percent_of_the_conductivity": 0.0, "part_of_the_mean_Hall_coefficient_1e-10_m3_C": 0.02}, {"percent_of_the_conductivity": 0.3, "part_of_the_mean_Hall_coefficient_1e-10_m3_C": 0.287}, {"percent_of_the_conductivity": 55.5, "part_of_the_mean_Hall_coefficient_1e-10_m3_C": 13.8}, {"percent_of_the_conductivity": 44.2, "part_of_the_mean_Hall_coefficient_1e-10_m3_C": -8.28}, {"percent_of_the_conductivity": 0.0, "part_of_the_mean_Hall_coefficient_1e-10_m3_C": -0.041}]}, "magnetoresistance": {"about": "The rise of the resistivity in a field, in % and to no finer than 0.001, for equal paths. It depends only on the field times the path. A mean is over fields and currents along x, y and z. These values have no lab check.", "transverse_mean": {"r²SCAN": {"100 T nm": 2.6, "1000 T nm": 51.0}, "PBEsol": {"100 T nm": 3.1, "1000 T nm": 59.0}, "LAK": {"100 T nm": 2.3, "1000 T nm": 46.0}, "HSE06": {"100 T nm": 2.5, "1000 T nm": 48.0}, "r²SCAN with spin–orbit coupling": {"100 T nm": 2.5, "1000 T nm": 50.0}}, "longitudinal_mean": {"r²SCAN": {"100 T nm": 1.3, "1000 T nm": 25.0}, "PBEsol": {"100 T nm": 1.5, "1000 T nm": 27.0}, "LAK": {"100 T nm": 1.1, "1000 T nm": 24.0}, "HSE06": {"100 T nm": 1.3, "1000 T nm": 25.0}, "r²SCAN with spin–orbit coupling": {"100 T nm": 1.2, "1000 T nm": 25.0}}, "in_r²SCAN_at_100_T_nm": {"field along x": {"current along x": 1.6, "current along y": 2.0, "current along z": 2.6}, "field along y": {"current along x": 3.6, "current along y": 1.1, "current along z": 3.4}, "field along z": {"current along x": 2.2, "current along y": 1.6, "current along z": 1.1}}}, "Fermi_surface": {"r²SCAN": {"rho_lambda_1e-16_ohm_m2": {"xx": 49.7, "xz": 7.99, "yy": 51.3, "zx": 7.99, "zz": 23.9, "mean": 35.3}, "mean_speed_1e5_m_s": 5.97, "ballistic_conductance_1e15_S_m2": {"(001)": 0.274, "(100)": 0.165, "(010)": 0.159, "(110)": 0.164, "(101)": 0.23, "(011)": 0.216, "(111)": 0.203}}, "PBEsol": {"rho_lambda_1e-16_ohm_m2": {"xx": 44.5, "xz": 5.41, "yy": 45.3, "zx": 5.41, "zz": 23.1, "mean": 33.5}, "mean_speed_1e5_m_s": 5.34, "ballistic_conductance_1e15_S_m2": {"(001)": 0.28, "(100)": 0.182, "(010)": 0.177, "(110)": 0.182, "(101)": 0.245, "(011)": 0.228, "(111)": 0.219}}, "LAK": {"rho_lambda_1e-16_ohm_m2": {"xx": 50.5, "xz": 9.24, "yy": 51.9, "zx": 9.24, "zz": 23.1, "mean": 34.4}, "mean_speed_1e5_m_s": 6.25, "ballistic_conductance_1e15_S_m2": {"(001)": 0.287, "(100)": 0.166, "(010)": 0.158, "(110)": 0.164, "(101)": 0.235, "(011)": 0.223, "(111)": 0.206}}, "HSE06": {"rho_lambda_1e-16_ohm_m2": {"xx": 50.8, "xz": 8.24, "yy": 50.7, "zx": 8.24, "zz": 22.1, "mean": 33.8}, "mean_speed_1e5_m_s": 7.06, "ballistic_conductance_1e15_S_m2": {"(001)": 0.294, "(100)": 0.168, "(010)": 0.162, "(110)": 0.165, "(101)": 0.243, "(011)": 0.228, "(111)": 0.213}}, "r²SCAN with spin–orbit coupling": {"rho_lambda_1e-16_ohm_m2": {"xx": 50.3, "xz": 8.15, "yy": 51.5, "zx": 8.15, "zz": 24.2, "mean": 35.7}, "mean_speed_1e5_m_s": 5.89, "ballistic_conductance_1e15_S_m2": {"(001)": 0.271, "(100)": 0.164, "(010)": 0.158, "(110)": 0.163, "(101)": 0.228, "(011)": 0.214, "(111)": 0.201}}}, "at_0_K": {"Hall_coefficient_1e-10_m3_C": {"r²SCAN": {"equal_mean_free_paths": {"xx": -1.6, "xz": 1.39, "yy": 13.8, "zx": 8.73, "zz": 15.2, "mean": 9.13}, "equal_relaxation_times": {"xx": -5.74, "xz": 1.07, "yy": -0.491, "zx": 4.8, "zz": -0.804, "mean": -2.34}}}, "largest_change_of_a_component_with_finer_meshes_and_sheets_in_r²SCAN": {"equal_mean_free_paths": {"1e-10_m3_C": 0.045, "percent_of_the_largest_component": 0.3}, "equal_relaxation_times": {"1e-10_m3_C": 0.024, "percent_of_the_largest_component": 0.4}}}, "copper_calculated_likewise": {"Hall_coefficient_at_295_K_1e-10_m3_C": {"with_the_phonons'_scattering": {"r²SCAN": -0.399, "PBEsol": -0.389, "RPBE": -0.477}, "equal_mean_free_paths": {"r²SCAN": -0.357, "PBEsol": -0.358, "LAK": -0.35, "HSE06": -0.375}, "equal_relaxation_times": {"r²SCAN": -0.452, "PBEsol": -0.453, "LAK": -0.444, "HSE06": -0.472}}, "transverse_magnetoresistance_at_100_T_nm_percent": {"r²SCAN": 0.027, "PBEsol": 0.027, "LAK": 0.027, "HSE06": 0.028}}, "structure_in_r²SCAN": {"conventional_cell": {"lengths_A": [9.8823, 5.6846, 7.7986], "angles_deg": [90.0, 103.16, 90.0]}, "primitive_vectors_A": [[4.9411, -2.8423, 0.0], [4.9411, 2.8423, 0.0], [-1.7758, 0.0, 7.5937]], "fractional_sites": [["Ca", 0.0141, 0.2857, 0.1496], ["Ca", 0.7143, 0.9859, 0.3504], ["Ca", 0.9859, 0.7144, 0.8504], ["Ca", 0.2857, 0.0141, 0.6496], ["Pd", 0.7601, 0.4956, 0.5028], ["Pd", 0.5044, 0.2399, 0.9972], ["Pd", 0.2399, 0.5044, 0.4972], ["Pd", 0.4956, 0.7601, 0.0028], ["Ga", 0.3671, 0.6329, 0.25], ["Ga", 0.6329, 0.3671, 0.75]]}, "notes_on_the_results": {"doubts": ["The mean Hall coefficient's sign depends on the scattering: r²SCAN's for equal paths is the opposite of that for equal times, and so may be wrong.", "In r²SCAN its ρλ differs 2.4-fold between directions, so a polycrystal's Hall coefficient can lie far from this mean."]}, "run_times": ["r²SCAN relaxation of the crystal, with a search for lower electronic states, in our DFT code (10 atoms): 335 s on 32 vCPUs (Intel Xeon).", "r²SCAN Fermi sheets at 295 K, with their orbits in a magnetic field, in our DFT code, in which at least one calculation stopped for want of memory: 152 s on 16 vCPUs (Intel Xeon).", "r²SCAN Fermi sheets at 295 K, with their orbits in a magnetic field, in our DFT code (10 atoms): 86 s on 16 vCPUs (AMD EPYC).", "r²SCAN Fermi sheets at 0 K, with their orbits in a magnetic field, in our DFT code, 2 runs (10 atoms): 54 to 143 s each on 16 vCPUs (Intel Xeon).", "PBEsol Fermi sheets at 295 K, with their orbits in a magnetic field, in our DFT code, in which at least one calculation stopped for want of memory: 143 s on 16 vCPUs (Intel Xeon).", "PBEsol Fermi sheets at 295 K, with their orbits in a magnetic field, in our DFT code (10 atoms): 81 s on 16 vCPUs (Intel Xeon).", "LAK Fermi sheets at 295 K, with their orbits in a magnetic field, in our DFT code, in which at least one calculation stopped for want of memory: 228 s on 16 vCPUs (Intel Xeon).", "LAK Fermi sheets at 295 K, with their orbits in a magnetic field, in our DFT code (10 atoms): 124 s on 16 vCPUs (Intel Xeon).", "HSE06 Fermi sheets at 295 K, with their orbits in a magnetic field, in our DFT code, in which at least one calculation stopped for want of memory: 177 s on 16 vCPUs (AMD EPYC).", "HSE06 Fermi sheets at 295 K, with their orbits in a magnetic field, in our DFT code (10 atoms): 198 s on 16 vCPUs (Intel Xeon).", "r²SCAN with spin–orbit coupling Fermi sheets at 295 K, with their orbits in a magnetic field, in our DFT code, in which at least one calculation stopped for want of memory: 573 s on 16 vCPUs (Intel Xeon).", "r²SCAN with spin–orbit coupling Fermi sheets at 295 K, with their orbits in a magnetic field, in our DFT code (10 atoms): 154 s on 16 vCPUs (AMD EPYC).", "r²SCAN Fermi sheets at 295 K, for the sum over their triangles, in our DFT code (10 atoms): 491 s on 16 vCPUs (Intel Xeon).", "PBEsol Fermi sheets at 295 K, for the sum over their triangles, in our DFT code (10 atoms): 70 s on 16 vCPUs (Intel Xeon).", "LAK Fermi sheets at 295 K, for the sum over their triangles, in our DFT code (10 atoms): 126 s on 16 vCPUs (Intel Xeon).", "HSE06 Fermi sheets at 295 K, for the sum over their triangles, in our DFT code (10 atoms): 459 s on 16 vCPUs (Intel Xeon).", "r²SCAN with spin–orbit coupling Fermi sheets at 295 K, for the sum over their triangles, in our DFT code (10 atoms): 251 s on 16 vCPUs (Intel Xeon)."]}